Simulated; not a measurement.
{"reaction": "AlH2Et → AlH + C2H6", "what": "Reductive elimination of H–Et from ethyldihydridoaluminium, in the gas", "ligands": {"Et": "ethyl"}, "about": "Each species is calculated as one uncharged molecule in vacuum, in its lowest form found, whatever its form in a real solid, liquid or vapour. Molecules are chosen to fill series, and some have never been made.", "series": ["Reductive elimination of H–Et from MH2Et, in the gas", "Reductive elimination of H–X from AlH2X, in the gas"], "method": {"program": "The DFT code, in Gaussian basis sets, with all electrons and scalar relativity (X2C).", "structures": "Shapes, conformers and spins were searched with the learned potential OrbMol-v2. The lowest few of each spin were then relaxed in PBE0-D3(BJ), which also gave the harmonic vibrations. That used x2c-TZVPPall on C and H, and the energies' basis on other atoms.", "energies": "Single points on those structures, each with a search for lower electronic states, in x2c-TZVPPall (quadruple zeta from K on) with added diffuse functions, and with no counterpoise correction. Open shells are unrestricted, and so is a singlet where that lowers it. Each species has the spin that is lowest in ωB97M-V, which is the main method. ωB97M(2) is a double hybrid.", "CCSD(T)": "On restricted Hartree–Fock orbitals, in x2c-TZVPPall, plus MP2's change on going to x2c-QZVPPall with added diffuse functions. Hf to Hg instead have cc-pwCVTZ-PP and cc-pwCVQZ-PP, with core potentials. The valence is correlated, with any shells just under it, and the rest is frozen. It isn't extrapolated to a complete basis.", "thermal_terms": "An ideal gas at 1 bar, of rigid rotors with PBE0-D3(BJ)'s unscaled harmonic vibrations. The entropy of modes under about 100 cm⁻¹ is damped by Grimme's formula. Only one conformer counts, so entropies and free energies of floppy molecules are rough. All the methods share these terms, and the spin–orbit shift.", "charges_and_bond_orders": "Intrinsic charges and spin populations come from the DFT code's own form of intrinsic atomic orbitals, and bond orders are Wiberg–Mayer indices in similar orbitals.", "spin_orbit_coupling": "Only degenerate radicals' first-order lowering is counted, from their PBE0 orbitals, or for a free atom from the DFT code's built-in PBE atom."}, "check_against_measurements": "This reaction counts as unchecked, as the check had too few cases like it. On 16 measured enthalpies of reductive elimination (of H2, CH4, SiH4 or a halogen, mostly from groups 13 and 14), ωB97M-V is off by a mean of 11 kJ/mol (3.7%), and passes the marks that were set beforehand.", "check_of_the_search": "Of 139 random reactions that were searched again, with 2.5 times the effort and other random starts, 0 of 263 species and 2 of 32 saddles came out over 4 kJ/mol lower. The largest fall in a barrier was 41 kJ/mol (13%). The reaction enthalpies moved by a mean of 0.1 kJ/mol (0.04%). That leaves out 1 whose repeat hadn't ended.", "products_less_reactants": {"enthalpy_at_298_K_kJ_per_mol": {"ωB97M-V": 98.8, "PBE0-D3(BJ)": 106.8, "r²SCAN-D4": 120.9, "ωB97M(2)": 98.8, "CCSD(T)": 97.1}, "agreement": "The 5 values agree on its sign. They span 24 kJ/mol, or 24% of ωB97M-V's.", "its_parts_kJ_per_mol": {"ωB97M-V electronic energy": 92.4, "spin–orbit shift": 0.0, "PBE0-D3(BJ) zero-point energy": 3.9, "heating to 298 K": 2.6}, "PBE0-D3(BJ)_entropy_at_298_K_J_per_mol_K": 111, "ωB97M-V_Gibbs_energy_at_1_bar_kJ_per_mol": {"298 K": 66, "500 K": 43, "700 K": 21}, "D3(BJ)_dispersion's_part_of_PBE0's_value_kJ_per_mol": 5.0}, "barrier": {"path": "One step, in the reactant's spin, in which a hydrogen moves from the centre to the ligand, which leaves. No other mechanism was searched, and one may be faster.", "search": "It's the lowest found in 16 tries with the learned potential OrbMol-v2, refined in PBE0-D3(BJ). It was followed downhill to both sides in PBE0-D3(BJ) too.", "check_against_measurements": "This reaction counts as unchecked, as the check had too few cases like it. A check on 9 measured activation energies (of β-hydride elimination from alkyls of B, Al and Ga, and of the decay of SiH4, Si2H6 and GeH4) missed its marks, as only 5 gave a saddle in PBE0. With ωB97M-V added for such saddles, 9 of the same cases give one, and ωB97M-V is off by a mean of 10 kJ/mol (6.3%), and most on Si2H6, whose saddle lies under its products. Its changes between like molecules are 83% off, and too few are clear for a verdict.", "from_the_separate_reactants_to_the_saddle_without_tunnelling": {"enthalpy_at_298_K_kJ_per_mol": {"ωB97M-V": 251.4, "PBE0-D3(BJ)": 226.6, "r²SCAN-D4": 215.1, "ωB97M(2)": 254.9, "CCSD(T)": 244.7}, "agreement": "The 5 values agree on its sign. They span 40 kJ/mol, or 16% of ωB97M-V's.", "its_parts_kJ_per_mol": {"ωB97M-V electronic energy": 259.6, "spin–orbit shift": 0.0, "PBE0-D3(BJ) zero-point energy": -5.3, "heating to 298 K": -3.0}, "PBE0-D3(BJ)_entropy_at_298_K_J_per_mol_K": -17, "ωB97M-V_Gibbs_energy_at_1_bar_kJ_per_mol": {"298 K": 256, "500 K": 259, "700 K": 262}, "D3(BJ)_dispersion's_part_of_PBE0's_value_kJ_per_mol": -1.4}, "saddle_in_PBE0-D3(BJ)": {"imaginary_wavenumber_cm⁻¹": 953, "breaking": [{"bond": "Al–H", "length_Å": 1.597, "order": 0.74}, {"bond": "Al–C", "length_Å": 2.316, "order": 0.6}], "forming": [{"bond": "C–H", "length_Å": 1.805, "order": 0.2}], "moving_hydrogen's_intrinsic_charge_e": -0.07, "centre's_intrinsic_charge_e": 0.38, "atoms_Å": "Al 0.000 0.000 0.000; H -0.729 -1.086 0.917; H 1.040 -0.361 -1.149; C 1.589 -0.298 1.700; C 0.935 -1.565 1.430; H 0.949 0.697 1.324; H 1.617 0.004 2.746; H 2.549 -0.159 1.211; H 0.393 -2.036 2.238; H 1.407 -2.247 0.737"}}, "rates": {"method": "Transition-state theory for this one path, with no tunnelling or recrossing. It's capped where the step or its reverse would outrun the collisions of hard spheres 5 Å across. It's the forward rate alone, in the high-pressure limit, so a small molecule at a reactor's pressure can be far slower, and a surface far faster. The rates aren't checked against measurements, and an error of 10 kJ/mol changes one 8-fold at 300 °C. The methods share their entropies, whose error can be tenfold too, and isn't in the spread.", "200 °C": {"log10_of_the_rate_per_s": {"ωB97M-V": -15.6, "PBE0-D3(BJ)": -12.8, "r²SCAN-D4": -11.6, "ωB97M(2)": -16.0, "CCSD(T)": -14.8}, "spread_across_methods_in_powers_of_ten": 4.4, "in_ωB97M-V": {"set_by": "the saddle", "ΔH_kJ_per_mol": 250, "log10_of_the_prefactor_of_exp(−ΔH/RT)_per_s": 12.0}}, "300 °C": {"log10_of_the_rate_per_s": {"ωB97M-V": -10.6, "PBE0-D3(BJ)": -8.4, "r²SCAN-D4": -7.3, "ωB97M(2)": -11.0, "CCSD(T)": -10.0}, "spread_across_methods_in_powers_of_ten": 3.6, "in_ωB97M-V": {"set_by": "the saddle", "ΔH_kJ_per_mol": 249, "log10_of_the_prefactor_of_exp(−ΔH/RT)_per_s": 12.1}}, "400 °C": {"log10_of_the_rate_per_s": {"ωB97M-V": -7.2, "PBE0-D3(BJ)": -5.2, "r²SCAN-D4": -4.3, "ωB97M(2)": -7.4, "CCSD(T)": -6.6}, "spread_across_methods_in_powers_of_ten": 3.1, "in_ωB97M-V": {"set_by": "the saddle", "ΔH_kJ_per_mol": 249, "log10_of_the_prefactor_of_exp(−ΔH/RT)_per_s": 12.2}}}, "species": [{"species": "AlH2Et", "name": "ethyldihydridoaluminium", "formula": "C2H7Al", "spin": "singlet", "starts_relaxed": {"by the learned potential": 24, "by DFT, until clearly higher": 2}, "in_PBE0-D3(BJ)": {"bonds_to_the_centre": [{"ligand": "H", "count": 2, "distances_Å": {"Al–H": 1.591}, "bond_order": 0.92, "relaxed_force_constant_N_per_m": 205, "ligand's_intrinsic_charge_e": -0.24}, {"ligand": "Et", "count": 1, "distances_Å": {"Al–C": 1.957}, "bond_order": 0.84, "relaxed_force_constant_N_per_m": 224, "ligand's_intrinsic_charge_e": -0.37}], "angles_degrees": {"C–Al–H": [120, 121], "H–Al–H": [119]}, "centre's_charge_e": {"intrinsic": 0.84, "Bader": 2.24}, "dipole_moment_D": 0.78, "highest_filled_level_eV": -7.54, "orbital_gap_eV": 6.2, "zero_point_energy_kJ_per_mol": 202.0, "entropy_at_298_K_J_per_mol_K": 305, "strongest_harmonic_infrared_bands_[cm⁻¹,km/mol]": [[495, 58], [665, 187], [788, 290], [1898, 431], [3036, 51]], "atoms_Å": "Al 0.000 0.000 0.000; H -0.841 1.291 0.396; H -0.509 -0.923 -1.191; C 2.067 0.482 2.084; C 1.643 -0.459 0.958; H 2.235 1.498 1.719; H 1.302 0.552 2.860; H 2.991 0.157 2.570; H 1.523 -1.482 1.339; H 2.444 -0.548 0.212"}}, {"species": "AlH", "name": "aluminium monohydride", "formula": "HAl", "spin": "singlet", "spins_tried": ["singlet", "triplet"], "starts_relaxed": {"by the learned potential": 14, "by DFT, until clearly higher": 2}, "in_PBE0-D3(BJ)": {"bonds_to_the_centre": [{"ligand": "H", "count": 1, "distances_Å": {"Al–H": 1.665}, "bond_order": 0.94, "relaxed_force_constant_N_per_m": 153, "ligand's_intrinsic_charge_e": -0.26}], "centre's_charge_e": {"intrinsic": 0.26, "Bader": 0.78}, "dipole_moment_D": 0.12, "highest_filled_level_eV": -5.83, "orbital_gap_eV": 4.01, "zero_point_energy_kJ_per_mol": 9.8, "entropy_at_298_K_J_per_mol_K": 188, "strongest_harmonic_infrared_bands_[cm⁻¹,km/mol]": [[1635, 704]], "atoms_Å": "Al 0.000 0.000 0.000; H -1.273 0.524 0.938"}}, {"species": "C2H6", "name": "ethane", "formula": "C2H6", "smiles": "CC", "spin": "singlet"}], "run_times": ["search over shapes, conformers and spins, with the learned potential OrbMol-v2, 3 runs (2 to 10 atoms): 12 to 22 s each on 4 vCPUs (Intel Xeon).", "PBE0-D3(BJ) relaxations and vibrations, in the DFT code, 3 runs (2 to 10 atoms): 12 to 83 s each on 4 vCPUs (AMD EPYC).", "single points in four functionals, with PBE0's charges and bond orders, in the DFT code, 4 runs (2 to 10 atoms): 17 to 60 s each on 4 vCPUs (AMD EPYC).", "CCSD(T) in a triple-zeta basis, and MP2 in a quadruple-zeta one, in the DFT code, 2 runs (10 atoms): 18 to 23 s each on 8 vCPUs (AMD EPYC).", "CCSD(T) in a triple-zeta basis, and MP2 in a quadruple-zeta one, in the DFT code, 2 runs (2 to 8 atoms): 6 to 8 s each on 4 vCPUs (AMD EPYC).", "search for the saddle point, with the learned potential OrbMol-v2 (10 atoms): 92 s on 4 vCPUs (AMD EPYC).", "PBE0-D3(BJ) saddle search and vibrations, in the DFT code (10 atoms): 149 s on 4 vCPUs (AMD EPYC)."]}